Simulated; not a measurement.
{"formula": "FrNa4Hg3F12", "space_group": "Im-3", "property": "relaxed structure and formation energy", "method": {"name": "r²SCAN", "program": "dft", "known_error": "On oxides and halides in our tests, it missed measured formation enthalpies by 0.07 eV per atom and volumes by 1% on average."}, "notes": ["A learned potential took the relaxation's first steps, and DFT finished it. No distortion of lower symmetry was looked for, except any that an order of spins or orbitals brings, so the crystal may be unstable against one.", "The values with spin–orbit coupling rest on a further run, with no atom moved and the spins started along c. All the others leave it out.", "The hull is built from a list of measured and predicted phases of these elements, in the same method. Most of those were relaxed by a learned potential and then loosely by DFT, which in a few left the potential's cell as it was.", "The states at the Fermi level are averaged over about 0.1 eV.", "Our list of phases has no other structure of this formula, so none was compared.", "Nearly all the compounds of Fr from which the hull is built are copies of like elements' compounds, so a missing competing phase is likelier than usual.", "Francium has no stable isotope, so this crystal is radioactive.", "Without a U, r²SCAN can turn an insulating oxide or halide with moments into a metal.", "r²SCAN can give a metal moments that are too large, or that the real one lacks, and can choose the wrong order."], "caution": "Some of these results are doubtful; see the notes after them.", "values": {"formation_energy_eV_per_atom": -2.219, "energy_above_hull_meV_per_atom": 23, "band_gap_eV": 0.0, "states_at_fermi_level_per_eV_per_atom": 0.76, "unenhanced_sommerfeld_coefficient_mJ_per_K2_per_mol_of_atoms": 1.79, "density_g_per_cm3": 6.29, "volume_Å3_per_atom": 15.12, "magnetic_order": "ferromagnetic", "kind_of_order_is_decided_in_this_method": false, "net_moment_μB_per_formula_unit": 1.0, "formation_energy_with_spin_orbit_eV_per_atom": -2.218, "band_gap_with_spin_orbit_eV": 0.0, "states_at_fermi_level_with_spin_orbit_per_eV_per_atom": 0.75, "dimensions_of_bonding": 3, "is_polar": false, "nearest_neighbours_Å": {"Hg–F": 2.16, "Na–F": 2.27, "Fr–F": 3.15}, "neighbours": {"Fr": "12 F at 3.15 Å [FrF₁₂ icosahedron]", "Na": "6 F at 2.27 Å [NaF₆ octahedron, angles 85 to 95°]", "Hg": "4 F at 2.16 Å [HgF₄ square]", "F": "1 Hg at 2.16 Å, 2 Na at 2.27 Å and 1 Fr at 3.15 Å"}, "shortest_distances_of_other_pairs_Å": {"Fr–Na": 3.66, "Na–Hg": 3.66}, "lowest_mixture_of_other_formulas": [{"formula": "NaF", "space_group": "Fm-3m", "share_of_atoms": 0.3, "formation_energy_eV_per_atom": -2.951, "structure_is_from": "the Materials Project"}, {"formula": "Fr4NaHg3F12", "space_group": "Im-3m", "share_of_atoms": 0.25, "formation_energy_eV_per_atom": -2.26, "structure_is_by_analogy": true}, {"formula": "HgF2", "space_group": "Fm-3m", "share_of_atoms": 0.225, "formation_energy_eV_per_atom": -1.614, "structure_is_from": "the Materials Project"}, {"formula": "NaHgF4", "space_group": "I4/mcm", "share_of_atoms": 0.225, "formation_energy_eV_per_atom": -1.907, "structure_is_by_analogy": true}], "energy_above_that_mixture_meV_per_atom": 23}, "structure": {"cell": {"a": 8.457}, "sites": [["Fr", "2a", 0, 0, 0], ["Na", "8c", 0.25, 0.25, 0.25], ["Hg", "6b", 0, 0.5, 0.5], ["F", "24g", 0, 0.1846, 0.3233]], "relaxed_in": "r²SCAN", "before_relaxation": {"source": "a guess, made by putting other elements into another crystal's structure, with its cell estimated from like compounds, by learned potentials and a fit to DFT's volumes", "space_group": "Im-3", "cell": {"a": 8.484}, "sites": [["Fr", "2a", 0, 0, 0], ["Na", "8c", 0.25, 0.25, 0.25], ["Hg", "6b", 0, 0.5, 0.5], ["F", "24g", 0, 0.1812, 0.3192]]}}, "notes_on_the_results": {"notes": ["Through its 6 F, Na shares corners with 6 Na (Na–F–Na 137°) and 6 Hg. Through its 4 F, Hg shares corners with 8 Na. That count leaves out Fr.", "The formation energy is relative to bcc Fr (a calculated form, as the solid has never been made), bcc Na, solid Hg and F₂ molecules.", "The relaxed crystal is itself among the listed phases, one built by analogy with a form of CsNa₄Hg₃F₁₂.", "The magnetic order is undecided, since a rougher run with opposed spins, which are slight within the atomic spheres, ended near or below parallel spins and wasn't followed up.", "Any gap is under 0.05 eV. Its Fermi level lies less than 0.1 eV above a gap of about 0.3 eV, with 2 electrons between them for every 20 atoms, and less than 0.1 eV below a gap of about 2.7 eV, with 1 hole between them for every 20 atoms. A functional without exact exchange, or a high symmetry, can spread out a carrier that the real crystal traps."]}, "run_times": {"relaxation_and_ground_state": ["The learned potential PET-MAD, first guess at the structure, which DFT may not use (20 atoms): 11 s on 4 vCPUs (Intel Xeon).", "r²SCAN single point, 6 runs (20 atoms): from 5 s (4×4×4 k-mesh, light settings) to 27 s (4×4×4 k-mesh, spin-polarised, light settings) on 4 vCPUs, summing to 89 s.", "r²SCAN single point, 3 runs (spin-polarised): from 12 s to 41 s (both of those: 40 atoms, 32 k-points, light settings) on 16 vCPUs (Intel Xeon), summing to 78 s.", "r²SCAN relaxation (20 atoms, 5×5×5 k-mesh, spin-polarised, 5 steps): 97 s on 16 vCPUs (Intel Xeon).", "r²SCAN single point with band energies, 2 runs (20 atoms, 7×7×7 k-mesh, spin-polarised): 21 s (bands at 24 k-points) and 22 s (bands at 59 k-points) on 16 vCPUs (AMD EPYC).", "r²SCAN single point with density of states (20 atoms, 4×4×4 k-mesh, 8×8×8 k-mesh for the density of states, spin-polarised): 17 s on 16 vCPUs (AMD EPYC).", "r²SCAN+SOC single point with density of states (20 atoms, 4×4×4 k-mesh, 8×8×8 k-mesh for the density of states): 3.5 min on 16 vCPUs (AMD EPYC).", "Together these used 2.1 vCPU-hours."]}}